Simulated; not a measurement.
{"formula": "Rb3CeSc2Se6", "space_group": "C2/m", "property": "orbital make-up of the electronic states", "method": {"name": "r²SCAN+rVV10, with Löwdin's projections of the states", "program": "our DFT code", "known_error": "In our tests on 61 crystals, our DFT code and VASP agreed within 0.05 eV on a centre and 1 point on a share nine times in ten, but another choice of orbitals often changes a share by 10 to 60% of itself, and typically moves a centre by 0.1 eV, or by 0.3 for an early metal's d and 0.7 for a metal's p."}, "notes": ["Our DFT code projects the states on free atoms' orbitals, made orthogonal by Löwdin's method, and our own script averages over energy, so counts and shares are approximate.", "A shell's centre is the mean energy of the middle 80% of its filled states, over all its element's atoms, and its marks are the means around their 10% and 90% points. Its count includes its share of the bonds, so a formally empty shell has one too.", "Energies are from the valence-band top, and states are counted down to −12 eV, or −17 for Rb 4p, Ce 5d, Sc 3d and Se 4p. A shell may have gaps between its marks, so its centre is a mean and needn't be a level. Weight in a distant band can pull a mark far out, and the centre too.", "The shares of the highest filled and the lowest empty state are means over any states that are degenerate with them. Those within 0.3 eV can differ, since a flatter band nearby can outweigh that state.", "The rest of the states lies in shells that aren't named, such as most elements' outer s, or in no orbital, as between the atoms. Most metals' empty p shells aren't projected on, so their neighbours' counts and shares take in part of that weight.", "The d shells of Ce and Sc are wide enough to take in part of the neighbours' states, so their weight in the filled states can be too high.", "These states are calculated without spin–orbit coupling, which would split Ce 4f, Rb 4p and Se 4p.", "The remaining notes are on the crystal's structure and ground state.", "r²SCAN leaves the 4f electron of trivalent Ce at the Fermi level, which can make an insulator a metal. A partly filled 4f shell has several states in r²SCAN, and a calculation can end in one that is up to 0.1 eV per atom above the lowest.", "Beside the open 4f shell of trivalent Ce, Eu or Yb, the gap in r²SCAN+rVV10 usually opens at the 4f levels, and was 4 to 8 times too narrow in our tests on five oxides.", "r²SCAN+rVV10 can choose the wrong magnetic order, or give one to a crystal that really has none."], "caution": "The crystal's structure or ground state is in some doubt; see the notes after the results.", "values": {"filled_shells": {"Rb 4p": {"electrons_per_atom": 6.0, "centre_eV": -12.06, "lower_mark_eV": -12.6, "upper_mark_eV": -11.8}, "Ce 5d": {"electrons_per_atom": 1.8, "centre_eV": null, "lower_mark_eV": null, "upper_mark_eV": -2.5}, "Ce 4f": {"electrons_per_atom": 1.2, "centre_eV": -0.23, "lower_mark_eV": -2.2, "upper_mark_eV": 0.0}, "Sc 3d": {"electrons_per_atom": 1.5, "centre_eV": null, "lower_mark_eV": null, "upper_mark_eV": -2.4}, "Se 4p": {"electrons_per_atom": 4.9, "centre_eV": -2.97, "lower_mark_eV": -4.2, "upper_mark_eV": -2.0}}, "shares_within_0.3_eV_of_the_valence_band_top_percent": {"Ce 4f": 99}, "shares_within_0.3_eV_of_the_conduction_band_bottom_percent": {"Sc 3d": 55, "Ce 5d": 16, "Ce 4f": 11, "Se 4p": 5, "the rest": 13}, "shares_of_the_highest_filled_state_percent": {"Ce 4f": 99}, "shares_of_the_lowest_empty_state_percent": {"Sc 3d": 56, "Ce 5d": 22, "Se 4p": 5, "the rest": 18}, "other_spins_edge_below_the_valence_band_top_eV": 1.39, "other_spins_edge_above_the_conduction_band_bottom_eV": 0.04, "top_and_bottom_have_opposite_spins": false}, "structure": {"cell": {"a": 7.158, "b": 12.396, "c": 8.219, "beta": 106.94}, "sites": [["Rb", "2a", 0, 0, 0], ["Rb", "4g", 0, 0.3387, 0], ["Ce", "2d", 0, 0.5, 0.5], ["Sc", "4h", 0, 0.1672, 0.5], ["Se", "4i", 0.209, 0, 0.6908], ["Se", "8j", 0.2419, 0.3226, 0.693]], "relaxed_in": "r²SCAN+rVV10", "starting_structure": "a calculated one from the Alexandria database"}, "ground_state": {"method": "r²SCAN+rVV10", "program": "our DFT code", "energy_above_hull_meV_per_atom": 18, "magnetic_order": "ferromagnetic", "kind_of_order_is_decided_in_this_method": false}, "notes_on_the_results": {"notes": ["Part of Ce 5d lies far down, among the s bands, which pull its lower mark down to −12.9 eV, and can pull its centre too, which comes out at −4.24 eV, so neither is given as a value.", "Part of Sc 3d lies far down, among the s bands, which pull its lower mark down to −8.5 eV, and can pull its centre too, which comes out at −3.20 eV, so neither is given as a value.", "The highest energy at which Rb 4p holds most of the states is −11.56 eV, and the next band begins 6.80 eV above that.", "The remaining notes are on the crystal's structure and ground state.", "The magnetic order is undecided, since the lowest states are too close to rank with confidence. The spins lie 7.2 Å or more apart and hardly couple, so they would be paramagnetic at all but the lowest temperatures."]}, "run_times": {"this_property": ["Our DFT code, r²SCAN+rVV10 single point with density of states (12 atoms, 100 k-points, 700-point k-mesh for the density of states, spin-polarised): 1.8 min on 16 vCPUs (AMD EPYC)."]}}